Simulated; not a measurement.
{"series": "XPS lines: F at the O vacancy of amorphous In₃GaZn₂O₈ in a stack of amorphous Al₂O₃ on amorphous In₃GaZn₂O₈, by its depth at interface 1, amorphous In₃GaZn₂O₈ under amorphous Al₂O₃", "what_changes": "its depth, and with it the local bonds and strain, which differ from site to site. The atom with the hole differs too, as each member says", "about": "These values are gathered from the members' own records, and the series may have further members that aren't given here. A pair of members is compared in the methods that have both. The methods disagree on it if two put it in opposite orders, each by more than any stated margin, and it's otherwise too close to tell if one is within that margin. Signs are counted likewise. A percentage is null where the mean size is within the margin. Agreement between methods doesn't show that they're right.", "quantities": [{"quantity": "the added atom's F 1s binding energy from the valence edge of amorphous In₃GaZn₂O₈, in eV, with the defect in charge +1", "methods_and_checks": ["XPS binding energies by ΔSCF in VASP 6.6.1, with plane waves to 420 eV and PAW potentials, in the screened hybrid HSE06, the meta-GGA r²SCAN and the GGA PBEsol, each self-consistent. A binding energy is the total energy with one core electron taken from one atom, less the ground state's, with the atoms held. The valence electrons relax about the hole. The hole is spherical and has no spin, and the other core electrons are frozen, so there are no multiplets, spin–orbit splittings, satellites or widths. The structures were relaxed beforehand in our DFT code's HSE06. The runs have the one k-point (¼, ¼, ¼). The electron leaves the cell, and the hole's periodic images are removed by this study's own solution of Komsa and Pasquarello's model, with the layers' calculated optical permittivities. That leaves a lone hole at its nearest interface, with the thick layer on each side going on for ever, and with any layer of under 8.5 Å between them as it is. No layer has free carriers. The defect has the lowest form that a search found near its site, from starts that were built by rule or proposed by learned potentials. It's named as it was built, and its bonds show what it became. Only a few of the added and near atoms have a hole. Most near ones were picked for a bond to an added atom or for the largest change of their potential in our DFT code, so they aren't typical. Each charge has the spin that a search for lower electronic states found in our DFT code, and keeps it with the hole. Of the charges that stayed at the defect, those given are up to three that HSE06 has lowest as the Fermi level crosses the upper half of the gap of amorphous In₃GaZn₂O₈, with the one at its top, and the neutral one of a bare O vacancy. None under −4 was tried, and those over +4 only for some impurities and added protons. The defect's own images are removed by that model too, with static permittivities, and its cell is lined up with the clean stack at the far atoms. Each binding energy is calculated as a difference from the same line in a gas, and put on an absolute scale by the measured F 1s at 694.23 eV in HF (as given in Huang, J. Chem. Theory Comput., 20, 7990, 2024). A shift uses no measured value. The valence edge of amorphous In₃GaZn₂O₈ is its bulk's, at the layer's middle in the clean stack, in each functional's own bands, and a crystal's includes spin–orbit coupling. Its distance from this cell's last filled level is our DFT code's, with r²SCAN's for PBEsol. A measurement from the Fermi level is higher by that level's height over the edge. Against measurements, this study's HSE06 values (r²SCAN's at metals) were off on average by 0.32 eV (28.4%) in 55 shifts of atoms at interfaces or defects (with the right sign in 50 of the 51 of 0.3 eV or more), 0.33 eV (12.1%) in 16 shifts between layers (with the right sign in 16 of the 16 of 0.3 eV or more) and 0.42 eV (42% of a typical shift of 1 eV) in 38 lines counted from another element's or from a metal's Fermi level. Our marks are 25% with nine right signs in ten for each of the first two groups, and 0.5 eV for the third. By those, the first misses. Without GeO₂'s values, whose miss led us to change Ge's PAW file, the first group was 0.29 eV (26.6%) off, and the first misses. 49 more measured values have no calculated one. A measured peak's assignment to a bonding is itself often inferred, and some were measured on another shell, as Ga's and Ge's 3d. As a test of the frozen core, HSE06's shifts between gas molecules were set against all-electron ΔSCF in PySCF: F 1s was, on average over 9 shifts, 0.05 eV (3%) off, mostly too large. Each value is one atom's, in one small model, and atoms of one bonding differ by a few tenths of an eV in a glass. The core is frozen but for the hole."], "members": [{"member": "a vacancy of O, with F (built at O117), 1.2 Å into the amorphous In₃GaZn₂O₈ from interface 1: F271, added, with bonds to one Ga and one In", "HSE06": 683.06, "r²SCAN": 683.92, "PBEsol": 683.95}, {"member": "a vacancy of O, with F (built at O74), 2.6 Å into the amorphous In₃GaZn₂O₈ from interface 1: F271, added, with bonds to one In", "HSE06": 683.35, "r²SCAN": 684.18, "PBEsol": 684.14}], "agreement": {"margin": 0.1, "all methods": {"on_each_member's_sign": {"agree": 2, "disagree": 0}, "on_each_pair's_order": {"agree": 1, "disagree": 0}}, "r²SCAN against HSE06": {"on_each_member's_sign": {"agree": 2, "disagree": 0}, "on_each_pair's_order": {"agree": 1, "disagree": 0}, "mean_difference": 0.845, "mean_absolute_difference_as_percent_of_the_mean_size": 0.1, "mean_absolute_difference_in_changes_between_members_as_percent_of_their_mean_size": 10.3}, "PBEsol against HSE06": {"on_each_member's_sign": {"agree": 2, "disagree": 0}, "on_each_pair's_order": {"agree": 1, "disagree": 0}, "mean_difference": 0.84, "mean_absolute_difference_as_percent_of_the_mean_size": 0.1, "mean_absolute_difference_in_changes_between_members_as_percent_of_their_mean_size": 34.5}}}, {"quantity": "the change that the defect makes in an atom's In 3d binding energy, in eV, with the defect in charge +1", "methods_and_checks": ["XPS binding energies by ΔSCF in VASP 6.6.1, with plane waves to 420 eV and PAW potentials, in the screened hybrid HSE06, the meta-GGA r²SCAN and the GGA PBEsol, each self-consistent. A binding energy is the total energy with one core electron taken from one atom, less the ground state's, with the atoms held. The valence electrons relax about the hole. The hole is spherical and has no spin, and the other core electrons are frozen, so there are no multiplets, spin–orbit splittings, satellites or widths. The structures were relaxed beforehand in our DFT code's HSE06. The runs have the one k-point (¼, ¼, ¼). The electron leaves the cell, and the hole's periodic images are removed by this study's own solution of Komsa and Pasquarello's model, with the layers' calculated optical permittivities. That leaves a lone hole at its nearest interface, with the thick layer on each side going on for ever, and with any layer of under 8.5 Å between them as it is. No layer has free carriers. The defect has the lowest form that a search found near its site, from starts that were built by rule or proposed by learned potentials. It's named as it was built, and its bonds show what it became. Only a few of the added and near atoms have a hole. Most near ones were picked for a bond to an added atom or for the largest change of their potential in our DFT code, so they aren't typical. Each charge has the spin that a search for lower electronic states found in our DFT code, and keeps it with the hole. Of the charges that stayed at the defect, those given are up to three that HSE06 has lowest as the Fermi level crosses the upper half of the gap of amorphous In₃GaZn₂O₈, with the one at its top, and the neutral one of a bare O vacancy. None under −4 was tried, and those over +4 only for some impurities and added protons. The defect's own images are removed by that model too, with static permittivities, and its cell is lined up with the clean stack at the far atoms. Each binding energy is calculated as a difference from the same line in a gas. A shift uses no measured value. The valence edge of amorphous In₃GaZn₂O₈ is its bulk's, at the layer's middle in the clean stack, in each functional's own bands, and a crystal's includes spin–orbit coupling. Its distance from this cell's last filled level is our DFT code's, with r²SCAN's for PBEsol. A measurement from the Fermi level is higher by that level's height over the edge. Against measurements, this study's HSE06 values (r²SCAN's at metals) were off on average by 0.32 eV (28.4%) in 55 shifts of atoms at interfaces or defects (with the right sign in 50 of the 51 of 0.3 eV or more), 0.33 eV (12.1%) in 16 shifts between layers (with the right sign in 16 of the 16 of 0.3 eV or more) and 0.42 eV (42% of a typical shift of 1 eV) in 38 lines counted from another element's or from a metal's Fermi level. Our marks are 25% with nine right signs in ten for each of the first two groups, and 0.5 eV for the third. By those, the first misses. Without GeO₂'s values, whose miss led us to change Ge's PAW file, the first group was 0.29 eV (26.6%) off, and the first misses. 49 more measured values have no calculated one. A measured peak's assignment to a bonding is itself often inferred, and some were measured on another shell, as Ga's and Ge's 3d. Of the shifts in the first two groups, In's 2 were 0.20 eV (41%) off, too small. As a test of the frozen core, HSE06's shifts between gas molecules were set against all-electron ΔSCF in PySCF: In 3d was, in one shift, within 0.01 eV (1%). Each value is one atom's, in one small model, and atoms of one bonding differ by a few tenths of an eV in a glass. The core is frozen but for the hole."], "members": [{"member": "a vacancy of O, with F (built at O117), 1.2 Å into the amorphous In₃GaZn₂O₈ from interface 1: In25, bonded to the added F, with bonds to four O and one F", "HSE06": 0.76, "r²SCAN": 0.72, "PBEsol": 0.66}, {"member": "a vacancy of O, with F (built at O74), 2.6 Å into the amorphous In₃GaZn₂O₈ from interface 1: In10, 2.5 Å from the defect's centre, with bonds to five O", "HSE06": 0.46, "r²SCAN": 0.43, "PBEsol": 0.39}], "agreement": {"margin": 0.1, "all methods": {"on_each_member's_sign": {"agree": 2, "disagree": 0}, "on_each_pair's_order": {"agree": 1, "disagree": 0}}, "r²SCAN against HSE06": {"on_each_member's_sign": {"agree": 2, "disagree": 0}, "on_each_pair's_order": {"agree": 1, "disagree": 0}, "mean_difference": -0.035, "mean_absolute_difference_as_percent_of_the_mean_size": 5.7, "mean_absolute_difference_in_changes_between_members_as_percent_of_their_mean_size": 3.3}, "PBEsol against HSE06": {"on_each_member's_sign": {"agree": 2, "disagree": 0}, "on_each_pair's_order": {"agree": 1, "disagree": 0}, "mean_difference": -0.085, "mean_absolute_difference_as_percent_of_the_mean_size": 13.9, "mean_absolute_difference_in_changes_between_members_as_percent_of_their_mean_size": 10.0}}}, {"quantity": "the change that the defect makes in an atom's O 1s binding energy, in eV, with the defect in charge +1", "methods_and_checks": ["XPS binding energies by ΔSCF in VASP 6.6.1, with plane waves to 420 eV and PAW potentials, in the screened hybrid HSE06, the meta-GGA r²SCAN and the GGA PBEsol, each self-consistent. A binding energy is the total energy with one core electron taken from one atom, less the ground state's, with the atoms held. The valence electrons relax about the hole. The hole is spherical and has no spin, and the other core electrons are frozen, so there are no multiplets, spin–orbit splittings, satellites or widths. The structures were relaxed beforehand in our DFT code's HSE06. The runs have the one k-point (¼, ¼, ¼). The electron leaves the cell, and the hole's periodic images are removed by this study's own solution of Komsa and Pasquarello's model, with the layers' calculated optical permittivities. That leaves a lone hole at its nearest interface, with the thick layer on each side going on for ever, and with any layer of under 8.5 Å between them as it is. No layer has free carriers. The defect has the lowest form that a search found near its site, from starts that were built by rule or proposed by learned potentials. It's named as it was built, and its bonds show what it became. Only a few of the added and near atoms have a hole. Most near ones were picked for a bond to an added atom or for the largest change of their potential in our DFT code, so they aren't typical. Each charge has the spin that a search for lower electronic states found in our DFT code, and keeps it with the hole. Of the charges that stayed at the defect, those given are up to three that HSE06 has lowest as the Fermi level crosses the upper half of the gap of amorphous In₃GaZn₂O₈, with the one at its top, and the neutral one of a bare O vacancy. None under −4 was tried, and those over +4 only for some impurities and added protons. The defect's own images are removed by that model too, with static permittivities, and its cell is lined up with the clean stack at the far atoms. Each binding energy is calculated as a difference from the same line in a gas, and put on an absolute scale by the measured O 1s at 539.9 eV in H₂O (as given in Huang, J. Chem. Theory Comput., 20, 7990, 2024). A shift uses no measured value. The valence edge of amorphous In₃GaZn₂O₈ is its bulk's, at the layer's middle in the clean stack, in each functional's own bands, and a crystal's includes spin–orbit coupling. Its distance from this cell's last filled level is our DFT code's, with r²SCAN's for PBEsol. A measurement from the Fermi level is higher by that level's height over the edge. Against measurements, this study's HSE06 values (r²SCAN's at metals) were off on average by 0.32 eV (28.4%) in 55 shifts of atoms at interfaces or defects (with the right sign in 50 of the 51 of 0.3 eV or more), 0.33 eV (12.1%) in 16 shifts between layers (with the right sign in 16 of the 16 of 0.3 eV or more) and 0.42 eV (42% of a typical shift of 1 eV) in 38 lines counted from another element's or from a metal's Fermi level. Our marks are 25% with nine right signs in ten for each of the first two groups, and 0.5 eV for the third. By those, the first misses. Without GeO₂'s values, whose miss led us to change Ge's PAW file, the first group was 0.29 eV (26.6%) off, and the first misses. 49 more measured values have no calculated one. A measured peak's assignment to a bonding is itself often inferred, and some were measured on another shell, as Ga's and Ge's 3d. Of the shifts in the first two groups, O's 12 were 0.50 eV (32.1%) off. As a test of the frozen core, HSE06's shifts between gas molecules were set against all-electron ΔSCF in PySCF: O 1s was, on average over 15 shifts, 0.02 eV (1%) off. Each value is one atom's, in one small model, and atoms of one bonding differ by a few tenths of an eV in a glass. The core is frozen but for the hole."], "members": [{"member": "a vacancy of O, with F (built at O117), 1.2 Å into the amorphous In₃GaZn₂O₈ from interface 1: O204, 2.8 Å from the defect's centre, with bonds to two Al and one Ga", "HSE06": 0.65, "r²SCAN": 0.62, "PBEsol": 0.58}, {"member": "a vacancy of O, with F (built at O74), 2.6 Å into the amorphous In₃GaZn₂O₈ from interface 1: O268, 2.8 Å from the defect's centre, with bonds to two In and one Al", "HSE06": 0.7, "r²SCAN": 0.67, "PBEsol": 0.62}], "agreement": {"margin": 0.1, "all methods": {"on_each_member's_sign": {"agree": 2, "disagree": 0}, "on_each_pair's_order": {"agree": 0, "disagree": 0, "too_close_to_tell": 1}}, "r²SCAN against HSE06": {"on_each_member's_sign": {"agree": 2, "disagree": 0}, "on_each_pair's_order": {"agree": 0, "disagree": 0, "too_close_to_tell": 1}, "mean_difference": -0.03, "mean_absolute_difference_as_percent_of_the_mean_size": 4.4, "mean_absolute_difference_in_changes_between_members_as_percent_of_their_mean_size": null}, "PBEsol against HSE06": {"on_each_member's_sign": {"agree": 2, "disagree": 0}, "on_each_pair's_order": {"agree": 0, "disagree": 0, "too_close_to_tell": 1}, "mean_difference": -0.075, "mean_absolute_difference_as_percent_of_the_mean_size": 11.1, "mean_absolute_difference_in_changes_between_members_as_percent_of_their_mean_size": null}}}]}